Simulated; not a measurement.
{"material": "amorphous C₄₉N₂₈Si₂₃ at 2.348 g/cm³", "nominal_atomic_percent": {"C": 49.0, "N": 28.0, "Si": 23.0}, "how_its_cells_were_made": "Learned potentials (NEPs) cooled 6 melts of about 100 atoms (starting temperature 3800 to 4900 K) at 8.9 to 170 K/ps, at the stated density. Of several coolings of each, the amorphous one of lowest energy was annealed by the learned potential PET-MAD. The amorphous ones were 5 from NEP89. VASP, in r²SCAN+rVV10 without spin, then relaxed each glass's atoms at 0 K. Springs hindered gas molecules from forming while it was hot. The density is an input. So fast a quench leaves far more dangling bonds than a real film has, and the composition may really crystallise or unmix.", "caution": "Some of these results are doubtful; see the notes after them.", "remarks": ["Some of these results are doubtful; see the notes after them."], "cell": "Number 2 of 5. One cell's values scatter about the glass's.", "atoms_in_the_cell": {"C": 49, "N": 28, "Si": 23}, "structure": {"method": "A learned potential's quench, last relaxed in r²SCAN+rVV10 by our DFT code.", "cubic_cell_side_angstrom": 10.478, "positions_angstrom": {"C": [[1.55, 0.82, 3.88], [9.85, 7.79, 5.62], [5.77, 3.17, 5.02], [2.38, 4.02, 5.93], [7.16, 1.29, 5.34], [4.62, 2.58, 5.64], [4.18, 6.14, 6.14], [1.38, 2.97, 5.53], [10.22, 3.27, 1.38], [0.03, 3.62, 5.25], [2.94, 6.3, 6.7], [9.02, 5.59, 5.2], [8.76, 6.96, 5.43], [4.78, 1.29, 6.11], [3.18, 10.32, 2.34], [0.07, 4.51, 1.37], [9.52, 1.35, 4.62], [10.33, 9.49, 3.94], [4.98, 8.92, 1.12], [0.74, 5.87, 6.08], [6.48, 1.39, 1.4], [2.71, 3.01, 3.48], [6.71, 5.38, 4.74], [9.46, 2.8, 4.81], [0.56, 7.3, 6.12], [3.72, 3.73, 5.88], [9.9, 2.02, 1.06], [1.49, 8.2, 6.79], [6.06, 9.69, 5.69], [7.32, 9.0, 5.62], [1.99, 5.33, 6.34], [6.02, 0.61, 5.82], [10.26, 5.01, 5.49], [5.64, 4.54, 4.93], [7.02, 2.6, 4.93], [8.39, 0.67, 5.12], [7.98, 4.78, 4.77], [0.02, 0.54, 3.86], [1.9, 0.38, 2.45], [7.07, 7.63, 2.55], [8.16, 3.39, 4.74], [1.86, 2.29, 4.21], [4.04, 9.76, 1.49], [6.49, 6.76, 4.9], [9.68, 9.09, 5.1], [7.49, 7.57, 5.34], [4.5, 4.89, 5.66], [8.48, 9.78, 5.41], [2.62, 7.6, 7.23]], "N": [[7.9, 2.3, 9.41], [3.53, 3.72, 2.96], [4.0, 7.81, 3.57], [6.22, 1.25, 2.51], [5.03, 1.64, 9.47], [7.23, 10.02, 9.89], [0.18, 3.11, 9.06], [1.7, 8.62, 9.67], [4.89, 5.96, 1.55], [8.23, 7.79, 2.47], [1.37, 1.95, 6.67], [1.03, 5.84, 9.59], [2.23, 0.89, 8.99], [2.96, 3.63, 8.57], [9.67, 9.75, 1.28], [3.84, 0.68, 6.97], [2.36, 10.44, 4.8], [8.64, 5.14, 9.59], [3.36, 4.18, 0.35], [0.48, 7.32, 1.52], [9.34, 7.92, 9.77], [6.51, 7.19, 9.9], [4.5, 9.3, 9.0], [1.26, 9.58, 7.17], [9.98, 0.21, 9.26], [5.77, 4.36, 9.66], [3.76, 6.49, 9.5], [4.87, 9.11, 5.38]], "Si": [[3.36, 5.04, 1.82], [3.26, 8.05, 8.9], [3.97, 0.49, 8.67], [0.6, 7.43, 10.27], [5.07, 7.5, 2.25], [4.83, 7.41, 5.07], [2.19, 0.41, 6.43], [8.96, 9.61, 10.18], [8.15, 6.73, 9.74], [1.68, 2.49, 8.33], [5.89, 8.9, 10.02], [5.25, 5.91, 10.28], [6.69, 1.27, 10.03], [3.64, 9.54, 4.06], [10.31, 4.62, 9.93], [10.0, 8.47, 2.37], [7.34, 3.95, 8.66], [0.12, 0.62, 1.91], [9.57, 1.88, 9.71], [1.09, 10.05, 8.85], [2.64, 5.12, 9.53], [1.01, 5.82, 2.43], [4.37, 3.31, 9.67]]}}, "density": {"method": "It's an input.", "g_per_cm3": 2.35}, "pressure": {"method": "The static pressure at that density, in r²SCAN+rVV10 by our DFT code.", "known_error": "It was within 1.5 GPa of VASP's in 19 films. It depends on the quench, and isn't a prediction of a deposited film's stress.", "gpa": -2.1}, "thermal_conductivity": {"method": "Calculated by the harmonic theory of Allen and Feldman, in r²SCAN+rVV10 without spin, by our plane-wave PAW DFT code. That relaxed the cell's atoms again at its volume, to 0.003 eV/Å, and found its force constants by perturbation theory, at 500 eV and the k-point (¼, ¼, ¼). They were interpolated to 4×4×4 wavevectors. The long-ranged forces of the Born charges are left out in this cell, where the filled and empty levels at that k-point, which may be a defect's, lie within 0.5 eV, and the levels there are smeared by 0.05 eV. A mode's diffusivity sums its couplings to the others by the heat flux, and we gave that sum's delta function a Gaussian's standard deviation of 2.1 meV, which is four spacings of the lower half of the modes. The modes have Bose–Einstein statistics, and the structure is frozen at every temperature. Anharmonicity, the long free paths of sound waves, any electrons' heat and a film's interfaces are left out.", "known_error": "It failed its check, and can read far too low. For 17 films of silicon nitride, silicon and carbon at room temperature, it gave a median 0.7 of the measured value, and 0.4 to 1.0 for eight in ten. It told them apart no better than one constant does. Hydrogenated silicon came out at a third of the measured value, and a bulk diamond-like carbon at under a tenth. Three carbon films read 0.8 to 1.5 at room temperature, and 0.4 to 0.9 at 100 K.", "cautions": ["Some of these results are doubtful; see the notes after them."], "at_300_k_w_per_m_k": 1.41, "along_x_y_and_z_at_300_k_w_per_m_k": [1.65, 2.06, 0.51], "by_temperature_w_per_m_k": {"100 K": 0.466, "150 K": 0.77, "200 K": 1.03, "250 K": 1.24, "300 K": 1.41, "400 K": 1.65, "500 K": 1.81, "600 K": 1.92}, "notes_on_the_results": {"cautions": ["In this cell, halving or doubling the Gaussian changes the value at 100 K by 13%."]}}, "notes_on_the_results": {"caution": ["Some or all of this glass's cells have partly unmixed, into domains about as wide as a cell. So the values can depend on the cell's size, and needn't be a uniform glass's."], "remarks": ["1 of the 6 melts ended with crystallites or stacked layers, and is left out."]}, "run_times": ["r²SCAN+rVV10 relaxation, perturbation theory and Allen–Feldman sums in our DFT code (100 atoms): 555 s on 16 vCPUs (AMD EPYC)."]}